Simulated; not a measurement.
{"formula": "Cu2NiIrO6", "space_group": "P1", "property": "orbital make-up of the electronic states", "method": {"name": "r²SCAN+U (U = 3 eV on Cu and 2.4 eV on Ni), with Löwdin's projections of the states", "program": "our DFT code", "known_error": "In our tests on eleven compounds of Cr to Ni, VASP's U, which acts on other orbitals than our DFT code's, gave the d states 1 to 9 points more of the valence edge, in one made the lowest empty state another band's, and moved the d states' centre up by up to 0.4 eV and the anion's p down by up to 0.6 in the five where those were compared, while another choice of orbitals often changes a share by 10 to 60% of itself."}, "notes": ["Our DFT code projects the states on free atoms' orbitals, made orthogonal by Löwdin's method, and our own script averages over energy, so counts and shares are approximate.", "A shell's centre is the mean energy of the middle 80% of its filled states, over all its element's atoms, and its marks are the means around their 10% and 90% points. Its count includes its share of the bonds, so a formally empty shell has one too.", "What a shell has below the lowest energy that is counted, as in the 2s bands of N, O and F, is left out, so its count can be short.", "Energies are from the valence-band top, and states are counted down to −12 eV. A shell may have gaps between its marks, so its centre is a mean and needn't be a level. Weight in a distant band can pull a mark far out, and the centre too.", "The U lowers the filled states of the shell that it acts on and raises the empty ones, so these figures depend on its size.", "The shares of the highest filled and the lowest empty state are means over any states that are degenerate with them. Those within 0.3 eV can differ, since a flatter band nearby can outweigh that state.", "The rest of the states lies in shells that aren't named, such as most elements' outer s, or in no orbital, as between the atoms. Most metals' empty p shells aren't projected on, so their neighbours' counts and shares take in part of that weight.", "These states are calculated without spin–orbit coupling, which would split Ir 5d, and could mix or swap the make-up of the band edges.", "The remaining notes are on the crystal's structure and ground state.", "The ground state's two gaps alone don't show whether spin–orbit coupling has inverted the bands.", "With spin–orbit coupling a gap in r²SCAN+U is usually too narrow, unless the bands are inverted, so it needn't be nearer the real one than the gap without.", "The magnetic orders were compared without spin–orbit coupling, which is strong on Ir, and can change which is lowest.", "r²SCAN+U can choose the wrong magnetic order, or give one to a crystal that really has none.", "Where Cu is beyond divalent, the gap and the moments can be false: r²SCAN with a U gave both to LaCuO₃, whose films are paramagnetic metals (Wang et al., arXiv:2504.07369, 2025).", "With a U, an order of the d orbitals can distort a crystal far more than it really does."], "caution": "The crystal's structure or ground state is in some doubt; see the notes after the results.", "structure": {"cell": {"a": 5.013, "b": 5.122, "c": 5.355, "alpha": 63.68, "beta": 62.19, "gamma": 61.14}, "sites": [["Cu", "1a", 0, 0, 0], ["Cu", "1a", 0.4943, 0.5117, 0.4845], ["Ni", "1a", 0.6987, 0.7095, 0.8732], ["Ir", "1a", 0.1964, 0.2046, 0.3939], ["O", "1a", 0.0864, 0.8332, 0.6733], ["O", "1a", 0.3138, 0.572, 0.1966], ["O", "1a", 0.3931, 0.1034, 0.6814], ["O", "1a", 0.5822, 0.95, 0.1698], ["O", "1a", 0.7948, 0.4421, 0.6441], ["O", "1a", 0.9411, 0.3017, 0.1676]], "relaxed_in": "r²SCAN+U (U = 3 eV on Cu and 2.4 eV on Ni)", "starting_structure": "a calculated one from the Alexandria database"}, "values": {"filled_shells": {"Cu 3d": {"electrons_per_atom": 9.2, "centre_eV": -3.75, "lower_mark_eV": -6.1, "upper_mark_eV": -1.6}, "Ni 3d": {"electrons_per_atom": 8.2, "centre_eV": -3.28, "lower_mark_eV": -5.9, "upper_mark_eV": -1.5}, "Ir 5d": {"electrons_per_atom": 6.2, "centre_eV": -4.86, "lower_mark_eV": -7.5, "upper_mark_eV": -0.7}, "O 2p": {"electrons_per_atom": 5.0, "centre_eV": -3.8, "lower_mark_eV": -7.0, "upper_mark_eV": -0.9}}, "shares_within_0.3_eV_of_the_valence_band_top_percent": {"O 2p": 59, "Cu 3d": 19, "Ir 5d": 15, "Ni 3d": 4, "the rest": 3}, "shares_within_0.3_eV_of_the_conduction_band_bottom_percent": {"O 2p": 44, "Ir 5d": 40, "Cu 3d": 9, "Ni 3d": 3, "the rest": 4}, "shares_of_the_highest_filled_state_percent": {"O 2p": 58, "Cu 3d": 27, "Ir 5d": 9, "Ni 3d": 2, "the rest": 3}, "shares_of_the_lowest_empty_state_percent": {"O 2p": 43, "Ir 5d": 39, "Cu 3d": 10, "Ni 3d": 3, "the rest": 4}}, "ground_state": {"method": "r²SCAN+U", "program": "our DFT code", "energy_above_hull_meV_per_atom": 104, "magnetic_order": "antiferromagnetic"}, "notes_on_the_results": {"notes": ["The remaining notes are on the crystal's structure and ground state.", "The crystal's relaxation began in space group R3 with 10 atoms in the primitive cell, and didn't keep that symmetry.", "The electrons with a U may settle in several states, and this is the lowest that a search found in this cell.", "The crystal has moments on Ir, which has no U, and in our tests on such compounds so narrow a gap in r²SCAN+U was typically a seventh of HSE06's."]}, "run_times": {"this_property": ["Our DFT code, r²SCAN+U single point with density of states (20 atoms, 144 k-points, 880-point k-mesh for the density of states, spin-polarised): 5.7 min on 16 vCPUs (AMD EPYC)."]}}